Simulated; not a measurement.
{"molecule": "ScCl3(CO)", "what": "The cross section and rate for the ionisation of carbonyltrichloroscandium by electrons, with its polarisability, in the gas", "formula": "CCl3OSc", "ligands": {"CO": "carbonyl"}, "about": "Each species is calculated as one molecule in vacuum, in its lowest form found. Molecules are chosen to fill series, and some have never been made.", "series": ["The ions of MCl3(CO), in the gas", "The ions of ScCl3L (L neutral), in the gas"], "method": {"structure": "The lowest form found of the neutral, a singlet, from starts that the learned potential OrbMol-v2 proposed. It was relaxed in ωB97X-D3(BJ), in PySCF.", "cross_section": "The binary-encounter-Bethe (BEB) model of Kim and Rudd (Phys. Rev. A 50, 3954), a formula with no fitted constant, on the binding and kinetic energies of Hartree–Fock orbitals from PySCF 2.15.1. Those are in def2-TZVP. The level with the largest share (95%) of the orbital that ωB97X-D3(BJ)'s ion lacks is moved to ωB97M-V's vertical ionisation energy, as is any that lies above that, and the others keep Hartree–Fock's energies, which are often too deep. The rates depend strongly on those levels, so they're rougher than the peak. It's the total over all the ions that a collision gives, but leaves out excitation followed by autoionisation. Orbitals of like energies are listed together. Atoms beyond Ne have that basis uncontracted, and SBKJC core potentials, after Huo and Kim (Chem. Phys. Lett. 319, 576). Ionisation from those cores is left out.", "on_G₀W₀'s_levels": "The same sum, on ωB97X-D3(BJ)'s orbitals in that basis, with their binding energies from PySCF's G₀W₀ (density-fitted, by analytic continuation), and with no level moved. Each estimates a band of the photoelectron spectrum, without spin–orbit coupling, though beyond about 20 eV a real band often breaks up into satellites. Levels that DFT puts deeper than 40 eV only keep DFT's energies, and are marked so. A level's make-up is Löwdin's, in the free atoms' orbitals.", "dipole_and_polarisability": "ωB97M-V without its VV10 term, in PySCF, with all electrons in x2c-TZVPPall and diffuse functions. The polarisability is the electronic part alone, from the dipole in small static fields."}, "checks_against_measurements": ["On 1 measured peak cross section of a transition metal's compound, BEB on Hartree–Fock's levels is off by 0.30 Å² (2.0%), but that is too few to judge. BEB on G₀W₀'s levels is off by 9.7%.", "The rates, and the cross sections away from the peak, aren't checked.", "On 23 measured first photoelectron bands of transition metals' compounds (mostly closed shells), G₀W₀ is off by a mean of 0.25 eV (2.6%) and at most 0.7 eV, which passes the limit of 5% that was set beforehand. Their deeper levels aren't checked.", "On 16 measured polarisabilities (of hydrides, halides, three metallocenes and OsO4), ωB97M-V is off by a mean of 0.31 Å³ (3.6%), which passes the limit of 6% that was set beforehand, as do its trends. It had no case like this one, so this counts as unchecked."], "vertical_ionisation_energy_eV": {"ωB97M-V": 11.38, "PBE0-D3(BJ)": 10.87, "r²SCAN-D4": 10.61, "B2GP-PLYP-D3(BJ)": 11.19, "CCSD(T)": 11.45}, "Hartree–Fock_orbitals_[binding_eV,kinetic_eV,electrons]": [[12.3, 23.3, 2, "moved to the ionisation energy"], [12.8, 22.4, 10], [13.6, 27.4, 4], [14.2, 24.6, 2], [18.7, 42.6, 2], [19.5, 54.2, 4], [23.9, 72.3, 2], [29.0, 15.8, 6], [43.6, 79.2, 2], [46.3, 56.8, 6], [74.0, 32.6, 2], [311.4, 436.2, 2], [564.5, 794.4, 2]], "BEB_cross_section_Å²": {"12 eV": 0.0694, "15 eV": 1.6, "20 eV": 5.02, "30 eV": 9.7, "50 eV": 13.6, "70 eV": 14.4, "100 eV": 14.1, "200 eV": 11.2, "500 eV": 6.61, "1000 eV": 4.02}, "its_peak": {"eV": 75, "Å²": 14.5}, "BEB_rate_coefficient_for_Maxwellian_electrons_m³_per_s": {"kT = 2 eV": {"value": 2e-16, "with_the_methods'_highest_and_lowest_ionisation_energies": [2e-16, 2.3e-16]}, "kT = 3 eV": {"value": 2.1e-15, "with_the_methods'_highest_and_lowest_ionisation_energies": [2.1e-15, 2.4e-15]}, "kT = 5 eV": {"value": 1.7e-14, "with_the_methods'_highest_and_lowest_ionisation_energies": [1.7e-14, 1.8e-14]}, "kT = 10 eV": {"value": 9.5e-14, "with_the_methods'_highest_and_lowest_ionisation_energies": [9.5e-14, 9.8e-14]}}, "on_G₀W₀'s_levels": {"G₀W₀_levels_[binding_eV,kinetic_eV,electrons,make-up]": [[11.5, 23.6, 2, "100% Cl 3p"], [12.0, 23.2, 10, "92% Cl 3p"], [12.6, 29.0, 4, "85% Cl 3p"], [13.1, 25.6, 2, "87% Cl 3p"], [16.9, 44.2, 2, "39% C 2s, 32% C 2p"], [18.7, 55.7, 4, "69% O 2p, 27% C 2p"], [21.5, 72.8, 2, "60% O 2p, 21% O 2s"], [24.2, 15.9, 6, "90% Cl 3s"], [37.7, 80.5, 2, "57% O 2s"], [40.5, 56.2, 6, "98% Sc 3p", "DFT's"], [63.5, 32.3, 2, "98% Sc 3s", "DFT's"], [284.9, 435.3, 2, "99% C 1s", "DFT's"], [527.8, 793.7, 2, "100% O 1s", "DFT's"]], "BEB_cross_section_Å²": {"12 eV": 0.0619, "15 eV": 2.41, "20 eV": 6.21, "30 eV": 11.4, "50 eV": 15.5, "70 eV": 16.3, "100 eV": 15.8, "200 eV": 12.5, "500 eV": 7.29, "1000 eV": 4.41}, "its_peak": {"eV": 72, "Å²": 16.3}, "BEB_rate_coefficient_for_Maxwellian_electrons_m³_per_s": {"kT = 2 eV": 2.9e-16, "kT = 3 eV": 2.9e-15, "kT = 5 eV": 2.1e-14, "kT = 10 eV": 1.1e-13}, "agreement": "Its first level, at 11.52 eV, is 1% above ωB97M-V's vertical ionisation energy. Its peak is 13% above that on Hartree–Fock's levels, and its rate at kT = 3 eV is 36% above theirs."}, "in_ωB97M-V": {"dipole_moment_D": 2.41, "mean_polarisability_Å³": 13.2}, "atoms_in_ωB97X-D3(BJ)_Å": "Sc 0.000 0.000 0.000; Cl 1.233 -1.352 -1.360; Cl 0.223 2.264 -0.170; Cl -1.063 -0.895 1.809; C -1.984 -0.060 -1.419; O -2.894 -0.078 -2.067", "run_times": ["ωB97X-D3(BJ) relaxations of a neutral species, with its vibrations, and its single points in four functionals and with spin–orbit coupling, and its ions at that structure, its Hartree–Fock orbitals and its dipole in small fields, in PySCF (6 atoms): 460 s on 8 vCPUs (AMD EPYC).", "ωB97X-D3(BJ) single points of a neutral and its cation, with the neutral's Hartree–Fock orbitals and G0W0 levels, in PySCF (6 atoms): 97 s on 4 vCPUs (Intel Xeon)."]}